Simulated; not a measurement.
{"formula": "BaCO3", "space_group": "P2_1/m", "property": "relaxed structure and formation energy", "method": {"name": "r²SCAN", "program": "dft", "known_error": "On oxides and halides in our tests, it missed measured formation enthalpies by 0.07 eV per atom and volumes by 1% on average. Its competing phases and elements may have used any of our builds. Put on one zero, their energies agreed within 0.13 meV per atom in nine of ten, but about one magnetic run in fifty ended in another state."}, "notes": ["The hull is built from a list of measured and predicted phases of these elements, in the same method. Most of those were relaxed by a learned potential and then loosely by DFT, which in a few left the potential's cell as it was.", "A label such as O1 counts that element's sites, in the structure's order.", "The formation energy is relative to bcc Ba, graphite and O₂ molecules.", "The relaxed crystal is itself among the listed phases, one from the Materials Project.", "The gap in r²SCAN is typically 20 to 30% too narrow, by our tests."], "structure": {"cell": {"a": 4.553, "b": 5.298, "c": 6.88, "beta": 109.04}, "sites": [["Ba", "2e", 0.1045, 0.25, 0.2705], ["C", "2e", 0.499, 0.25, 0.7425], ["O", "2e", 0.784, 0.25, 0.8627], ["O", "4f", 0.36, 0.0395, 0.6779]], "relaxed_in": "r²SCAN", "before_relaxation": {"source": "a calculated one from the Materials Project", "space_group": "P2_1", "cell": {"a": 4.58, "b": 5.404, "c": 6.982, "beta": 107.36}, "sites": [["Ba", "2a", 0.1784, 0, 0.2722], ["C", "2a", 0.2348, 0.9963, 0.7486], ["O", "2a", 0.0642, 0.9806, 0.8676], ["O", "2a", 0.3081, 0.7961, 0.669], ["O", "2a", 0.3164, 0.212, 0.6992]]}}, "values": {"formation_energy_eV_per_atom": -2.435, "energy_above_hull_meV_per_atom": 15, "cohesive_energy_eV_per_atom": 6.07, "band_gap_eV": 5.01, "gap_is_direct": false, "least_direct_gap_eV": 5.15, "density_g_per_cm3": 4.18, "volume_Å3_per_atom": 15.69, "magnetic_order": "none", "dimensions_of_bonding": 3, "is_polar": false, "nearest_neighbours_Å": {"C–O": 1.29, "Ba–O": 2.71}, "neighbours": {"Ba": "9 O at 2.71 to 2.90 Å", "C": "3 O at 1.29 Å", "O1": "1 C at 1.29 Å and 3 Ba (1 at 2.71 and 2 at 2.90 Å)", "O2": "1 C at 1.29 Å and 3 Ba (1 at 2.73, 1 at 2.80 and 1 at 2.89 Å)"}, "shortest_distances_of_other_pairs_Å": {"Ba–C": 3.16}, "lowest_mixture_of_other_formulas": [{"formula": "Ba2(CO2)(CO3)(C2O4)", "space_group": "P-1", "share_of_atoms": 0.75, "formation_energy_eV_per_atom": -1.961, "structure_is_from": "the Materials Project"}, {"formula": "BaO2", "space_group": "I4/mmm", "share_of_atoms": 0.15, "formation_energy_eV_per_atom": -2.087, "structure_is_from": "the Materials Project"}, {"formula": "BaO", "space_group": "Fm-3m", "share_of_atoms": 0.1, "formation_energy_eV_per_atom": -2.759, "structure_is_from": "the Materials Project"}], "energy_above_that_mixture_meV_per_atom": -375}, "measured": ["Measured on BaCO3 (Pnma): density 4.308 g/cm³.", "Measured on BaCO3 (witherite, Pnma): density 4.29 g/cm³ (specific gravity).", "Measured on BaCO3 (witherite, Pnma): density 4.2865 g/cm³.", "Measured on BaCO3 (Pnma): formation enthalpy -1216 kJ/mol (298 K).", "Measured on BaCO3 (witherite, Pnma): formation enthalpy -2.5212 eV/atom (298 K).", "Measured on BaCO3 (Pnma): volume 15.23 Å³/atom (298 K, diffraction).", "Measured on BaCO3 (Pnma): volume 15.19 Å³/atom (diffraction).", "Measured on BaCO3 (Pnma): volume 15.23 Å³/atom (diffraction)."], "notes_on_the_results": {"notes": ["DFT reaches this structure both by itself and after a learned potential has taken the relaxation's first steps. No distortion of lower symmetry was looked for, except any that an order of spins or orbitals brings, so the crystal may be unstable against one.", "The crystal's relaxation began in space group P2_1 with 10 atoms in the primitive cell, and ended within 0.03 Å of the higher symmetry of space group P2_1/m.", "Through its 9 O, Ba shares edges with 8 Ba and 3 C, and corners with 2 Ba and 3 C. Through its 3 O, C shares edges with 3 Ba, and corners with 3 Ba.", "The crystal lies 15 meV per atom above another structure of this formula, a measured one (COD 9013804) in space group Pnma. That structure has a formation energy of −2.450 eV per atom and 15.3 Å³ per atom, and is listed with 20 atoms in its primitive cell. On its own mesh of k-points, that structure's gap is 5.0 eV in r²SCAN.", "No moments survive from a start with parallel spins.", "The band gap is indirect, from the zone-boundary point k = (0.5, 0, 0) to the zone-boundary point k = (0.5, 0, −0.5). The least direct gap lies at a point near k = (0.38, 0, −0.5). Here k is in the reciprocal axes of the conventional cell."]}, "run_times": {"relaxation_and_ground_state": ["The learned potential PET-MAD, first guess at the structure, which DFT may not use (10 atoms): 21 s on 4 vCPUs (Intel Xeon).", "r²SCAN single point, 3 runs (10 atoms): from 10 s (240 k-points) to 13 s (60 k-points, spin-polarised) on 4 vCPUs (AMD EPYC), summing to 35 s.", "r²SCAN relaxation, 2 runs (10 atoms): 10 s (40 k-points, 6 steps) and 16 s (60 k-points, 9 steps) on 4 vCPUs (AMD EPYC).", "r²SCAN single point with band energies, 2 runs (10 atoms, 60 k-points): 12 s (bands at 42 k-points) and 18 s (bands at 128 k-points) on 4 vCPUs (AMD EPYC).", "Together these used 7.5 vCPU-minutes."]}}